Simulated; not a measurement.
{"material": "amorphous SiO₂/largely crystalline HfO₂ with an oxide layer of 50% Dy and 50% Sm", "family": "dipole layers between amorphous silica and largely crystalline hafnia", "design": {"dopant": "Dy", "codopant": "Sm", "share": 50}, "added_cations_1e14_per_cm2": {"Dy": 3.63, "Sm": 3.63}, "method": "Learned potentials made this structure. NEP89 quenched the two films, and PET-MAD relaxed them, and then, with every mass set to 25 u, melted the middle of the stack at 5000 K, held it at 3200 K for 4.5 ps, cooled it to 1400 K in 9 ps and then to 100 K, and relaxed it. r²SCAN in our DFT code at 500 eV (PAW, Γ point, dipole correction) then relaxed it for up to 12 steps, towards 0.12 eV/Å. Atoms tagged 0 stayed where the potentials put them, and those tagged 2 moved as one body. The undoped stacks' and crystalline oxides' values were calculated beforehand in our DFT code, with the same PAW files. A threshold shift is the vacuum step of a blank, which is the same stack with a layer of HfO₂, less this stack's. The learned potential is poor for open 4f shells, so it melted Y in place of Dy, and only the DFT relaxation tells the two apart. There Dy is trivalent, with its 4f electrons held in the core, so their levels are left out of the gap. The learned potential is poor for open 4f shells, so it melted Y in place of Sm, and only the DFT relaxation tells the two apart. There Sm is trivalent, with its 4f electrons held in the core, so their levels are left out of the gap.", "check_against_measurements": "This method missed its check: for six elements, differences between mean shifts were 0.32 V off, where 0.25 was allowed and predicting no change gives 0.44. That supports a large change's direction, and not its size. The other quantities are unchecked. Measured with Dy alone, in other stacks: about −0.25 V from a 1 nm cap, of which an unknown share reached the interface (Van Elshocht et al., Journal of Vacuum Science and Technology B 27, 209, 2009). No measured shift was compared for Sm.", "limits": "There is no silicon channel, gate metal or fixed charge, and the layer was put at the interface by hand. The potentials have no explicit long-range electrostatics. PET-MAD's energies favour large dipoles more than r²SCAN's do, so it probably exaggerates differences between layers. The slab's free faces can set its gap. The melt's height is fixed by an assumed volume for each oxide, which the added thickness mostly repeats.", "note": "This is one small glass. Its step scatters from glass to glass by 0.6 to 1.2 V, depending on the layer, so only the mean of many is a prediction. A state's shares are as our DFT code divides it among the atoms, and another division would give other shares.", "caution": "Some of these results are doubtful; see the notes after them.", "zero_of_the_shifts": "The blank only adds HfO₂ to HfO₂, which should shift nothing, yet its vacuum step lies 0.26 ± 0.05 V from that of the stack with no layer, for an unknown cause. So the zero of these shifts is unsure by about that much, and those from the blank were mostly more negative than the measured ones.", "threshold_shift_of_all_cells_V": {"mean": -0.524, "standard_error": 0.077, "cells": 128, "mean_from_the_stack_with_no_layer": -0.259}, "r2SCAN": {"vacuum_step_hafnia_less_silica_eV": -0.739, "slab_gap_eV": 4.211, "highest_filled_state_shares": {"O": 0.95, "Si": 0.0, "Hf": 0.04, "Dy": 0.0, "Sm": 0.0}, "lowest_empty_state_shares": {"O": 0.56, "Si": 0.03, "Hf": 0.3, "Dy": 0.04, "Sm": 0.08}, "threshold_shift_V": -0.676, "largest_force_left_eV_per_angstrom": 0.266, "dopants": {"Dy": {"effective_coordination_number": 4.86, "oxygen_bond_angstrom": 2.218, "share_of_its_oxygens_on_Si": 0.56, "share_of_its_oxygens_on_Hf": 0.56}, "Sm": {"effective_coordination_number": 5.08, "oxygen_bond_angstrom": 2.314, "share_of_its_oxygens_on_Si": 0.6, "share_of_its_oxygens_on_Hf": 0.4}}, "Si_O_Si_bridges": 39, "oxygens_on_one_Si": 18, "O_O_bonds": 0}, "structure_from_the_learned_potentials": {"cell_angstrom": [10.5, 10.5, 29.0], "elements": "O O O O O Si Si O Si Si Si O Si Si O O O Si O Si Si O O Si Si Si O O O O O Si O O O O O O O O Si O O O Si O O O O O O O O Si O O O Si Si O Si Si Si O Si O Si O O O O O Hf O O O Hf O Hf O O O O O O O Hf O O O Hf Hf O O O O Hf O O O O O O Hf Hf O Hf O Hf O O Hf O O Hf Hf O O Hf O Hf O Hf O Hf O Hf O O Hf O Hf O O Hf O O O O O O O Hf Hf O O O Dy Sm Sm O O O Sm Dy Dy Dy Sm O O O O O O", "tags": "10101100000011110010110100110001001100111010000101011100101101001011011021122222121211221221222121211111111222211122211221121112221212122121121111111111111111111111", "positions_angstrom": [[10.387, 7.893, 11.035], [6.463, 9.793, 5.105], [8.655, 2.683, 12.76], [7.145, 3.904, 5.486], [3.649, 7.562, 17.856], [9.284, 0.83, 8.802], [5.062, 9.721, 5.943], [4.737, 3.018, 6.029], [2.286, 0.317, 6.023], [1.471, 7.931, 7.292], [6.609, 5.971, 8.378], [3.157, 4.156, 7.759], [2.926, 7.803, 16.442], [6.666, 6.316, 11.522], [1.292, 8.279, 8.886], [1.203, 9.082, 13.517], [5.326, 6.929, 8.004], [5.747, 4.28, 6.221], [7.058, 8.903, 15.42], [3.699, 2.698, 7.219], [0.58, 8.998, 10.15], [4.687, 3.546, 10.796], [3.79, 0.089, 5.387], [6.023, 4.725, 15.024], [8.681, 3.822, 6.054], [6.807, 9.943, 8.372], [9.949, 10.148, 9.708], [3.444, 10.414, 13.069], [4.597, 8.189, 5.833], [6.177, 4.528, 7.772], [0.676, 4.201, 8.398], [4.079, 2.314, 9.993], [8.748, 3.639, 7.674], [8.982, 10.395, 5.166], [7.352, 3.83, 14.523], [6.722, 6.001, 9.959], [1.889, 9.407, 6.734], [8.011, 6.479, 7.658], [9.704, 2.177, 9.639], [7.663, 0.779, 8.78], [2.153, 4.122, 9.069], [4.516, 2.015, 8.438], [7.314, 5.054, 12.267], [9.978, 0.842, 7.382], [9.97, 1.032, 5.766], [5.452, 10.163, 7.482], [8.366, 7.775, 5.343], [2.45, 2.668, 9.821], [2.732, 6.909, 7.04], [1.555, 9.969, 11.081], [0.962, 0.732, 5.159], [1.215, 1.279, 12.921], [4.402, 0.943, 10.84], [1.874, 10.258, 12.673], [9.45, 2.54, 5.407], [2.49, 1.681, 6.896], [7.449, 7.726, 11.852], [7.912, 9.303, 5.684], [6.989, 9.2, 11.305], [6.59, 9.101, 9.728], [9.066, 6.73, 6.398], [8.334, 4.211, 13.177], [4.341, 6.862, 6.694], [4.889, 5.607, 5.789], [4.808, 0.412, 12.306], [9.337, 5.275, 5.716], [9.714, 3.744, 8.98], [7.939, 10.396, 11.678], [0.046, 7.358, 6.728], [2.238, 5.257, 10.212], [9.373, 4.675, 10.206], [7.828, 9.237, 7.318], [9.472, 9.402, 22.355], [9.335, 5.909, 20.316], [1.368, 4.117, 15.463], [0.085, 0.652, 22.075], [6.803, 7.652, 23.446], [5.652, 2.402, 23.885], [4.213, 2.4, 22.365], [2.844, 9.393, 23.828], [9.347, 9.744, 16.892], [0.4, 5.902, 23.891], [10.037, 2.151, 16.071], [5.653, 5.905, 23.885], [6.589, 6.252, 15.014], [9.128, 2.393, 20.2], [6.804, 4.152, 23.451], [2.843, 5.897, 23.839], [3.63, 0.492, 17.918], [0.085, 4.15, 22.078], [9.469, 2.402, 22.358], [3.35, 7.754, 19.768], [2.807, 0.65, 21.88], [5.332, 4.15, 22.069], [2.844, 2.392, 23.844], [4.128, 9.467, 20.278], [9.471, 5.902, 22.354], [3.879, 2.325, 20.198], [0.4, 2.399, 23.895], [6.474, 3.054, 19.615], [6.921, 5.79, 19.331], [3.152, 2.417, 15.28], [1.419, 8.425, 16.636], [0.024, 9.507, 15.146], [1.127, 2.146, 14.884], [3.925, 8.691, 15.468], [0.05, 9.123, 18.492], [5.334, 7.648, 22.06], [4.215, 5.898, 22.365], [2.81, 7.638, 21.879], [8.091, 2.406, 23.823], [8.13, 7.451, 19.659], [6.341, 10.375, 19.083], [7.147, 8.162, 18.017], [1.552, 7.647, 23.464], [1.55, 4.147, 23.471], [8.06, 4.152, 21.866], [4.102, 5.859, 20.22], [3.403, 4.285, 16.025], [8.06, 0.656, 21.866], [6.801, 0.653, 23.448], [1.568, 0.36, 15.567], [2.786, 0.53, 19.594], [8.091, 9.403, 23.816], [4.62, 4.036, 19.456], [4.632, 4.627, 14.157], [7.313, 1.256, 19.958], [2.808, 4.14, 21.887], [0.401, 9.4, 23.892], [4.217, 9.398, 22.357], [3.376, 4.032, 17.979], [1.552, 0.648, 23.466], [5.651, 1.284, 13.32], [0.088, 7.653, 22.07], [8.235, 4.343, 19.699], [5.652, 9.402, 23.878], [8.092, 5.906, 23.818], [9.255, 9.277, 20.058], [8.062, 7.65, 21.863], [6.173, 0.814, 16.102], [5.201, 6.595, 12.156], [5.33, 0.652, 22.063], [9.938, 2.158, 18.04], [7.206, 10.073, 17.294], [9.614, 7.384, 18.219], [1.758, 8.943, 19.515], [0.86, 0.85, 18.794], [5.586, 8.009, 14.153], [0.301, 5.854, 11.322], [7.485, 1.415, 14.438], [9.342, 4.034, 18.103], [8.218, 1.213, 18.122], [5.489, 4.27, 16.463], [8.169, 7.214, 16.34], [3.733, 4.995, 12.062], [0.822, 6.038, 14.658], [3.927, 0.482, 15.868], [9.697, 1.026, 11.89], [9.687, 5.058, 13.36], [1.861, 5.747, 12.846], [2.822, 6.321, 15.733], [9.817, 7.601, 15.018], [5.585, 9.44, 12.17], [9.399, 0.29, 14.06]]}, "structure_after_r2SCAN": {"cell_angstrom": [10.5, 10.5, 29.0], "elements": "O O O O O Si Si O Si Si Si O Si Si O O O Si O Si Si O O Si Si Si O O O O O Si O O O O O O O O Si O O O Si O O O O O O O O Si O O O Si Si O Si Si Si O Si O Si O O O O O Hf O O O Hf O Hf O O O O O O O Hf O O O Hf Hf O O O O Hf O O O O O O Hf Hf O Hf O Hf O O Hf O O Hf Hf O O Hf O Hf O Hf O Hf O Hf O O Hf O Hf O O Hf O O O O O O O Hf Hf O O O Dy Sm Sm O O O Sm Dy Dy Dy Sm O O O O O O", "tags": "10101100000011110010110100110001001100111010000101011100101101001011011021122222121211221221222121211111111222211122211221121112221212122121121111111111111111111111", "positions_angstrom": [[10.261, 7.974, 10.994], [6.463, 9.793, 5.105], [8.564, 2.616, 12.688], [7.145, 3.904, 5.486], [3.122, 7.523, 17.929], [9.248, 0.864, 8.778], [5.062, 9.721, 5.943], [4.737, 3.018, 6.029], [2.286, 0.317, 6.023], [1.471, 7.931, 7.292], [6.609, 5.971, 8.378], [3.157, 4.156, 7.759], [2.828, 7.498, 16.348], [6.623, 6.254, 11.521], [1.27, 8.286, 8.883], [1.058, 9.051, 13.438], [5.326, 6.929, 8.004], [5.747, 4.28, 6.221], [6.857, 8.8, 15.281], [3.699, 2.698, 7.219], [0.517, 9.026, 10.111], [4.634, 3.445, 10.809], [3.79, 0.089, 5.387], [5.875, 4.548, 14.944], [8.681, 3.822, 6.054], [6.807, 9.943, 8.372], [9.87, 10.154, 9.666], [3.409, 10.199, 13.046], [4.597, 8.189, 5.833], [6.177, 4.528, 7.772], [0.676, 4.201, 8.398], [4.016, 2.241, 9.985], [8.748, 3.639, 7.674], [8.982, 10.395, 5.166], [7.274, 3.746, 14.477], [6.702, 5.986, 9.953], [1.889, 9.407, 6.734], [8.011, 6.479, 7.658], [9.707, 2.19, 9.614], [7.631, 0.813, 8.751], [2.147, 4.112, 9.068], [4.516, 2.015, 8.438], [7.286, 4.994, 12.237], [9.978, 0.842, 7.382], [9.97, 1.032, 5.766], [5.452, 10.163, 7.482], [8.366, 7.775, 5.343], [2.401, 2.634, 9.778], [2.732, 6.909, 7.04], [1.477, 10.007, 11.048], [0.962, 0.732, 5.159], [1.272, 1.224, 12.992], [4.22, 0.817, 10.774], [1.831, 10.198, 12.662], [9.45, 2.54, 5.407], [2.49, 1.681, 6.896], [7.408, 7.651, 11.868], [7.912, 9.303, 5.684], [6.986, 9.141, 11.359], [6.676, 9.126, 9.753], [9.066, 6.73, 6.398], [8.275, 4.129, 13.163], [4.341, 6.862, 6.694], [4.889, 5.607, 5.789], [4.707, 0.303, 12.228], [9.337, 5.275, 5.716], [9.711, 3.754, 8.973], [7.909, 10.292, 11.931], [0.046, 7.358, 6.728], [2.226, 5.226, 10.226], [9.317, 4.689, 10.168], [7.828, 9.237, 7.318], [8.578, 9.354, 22.416], [8.436, 5.824, 20.364], [1.228, 3.895, 15.403], [-0.81, 0.604, 22.136], [5.909, 7.603, 23.507], [4.758, 2.354, 23.946], [3.318, 2.352, 22.427], [1.95, 9.345, 23.889], [9.003, 9.419, 16.787], [-0.495, 5.854, 23.952], [9.773, 2.119, 16.268], [4.758, 5.857, 23.946], [6.326, 6.115, 14.949], [8.384, 2.338, 20.246], [5.91, 4.104, 23.512], [1.948, 5.848, 23.9], [3.021, 0.593, 18.034], [-0.809, 4.102, 22.14], [8.575, 2.354, 22.419], [2.506, 7.695, 19.773], [1.912, 0.602, 21.941], [4.438, 4.102, 22.13], [1.949, 2.344, 23.905], [3.298, 9.401, 20.324], [8.576, 5.854, 22.415], [3.12, 2.351, 20.278], [-0.494, 2.351, 23.956], [5.799, 2.796, 19.659], [5.984, 5.598, 19.48], [2.922, 2.1, 15.326], [1.277, 7.86, 16.045], [-0.115, 9.24, 15.113], [0.842, 1.874, 15.018], [3.856, 8.493, 15.548], [-0.845, 9.34, 18.748], [4.439, 7.6, 22.121], [3.321, 5.85, 22.426], [1.915, 7.59, 21.94], [7.197, 2.357, 23.884], [7.296, 7.351, 19.693], [5.704, 10.276, 18.836], [6.568, 7.962, 17.899], [0.658, 7.599, 23.526], [0.656, 4.099, 23.532], [7.166, 4.104, 21.927], [3.232, 5.818, 20.288], [3.304, 3.972, 15.967], [7.165, 0.608, 21.927], [5.906, 0.604, 23.51], [1.298, 0.107, 15.788], [2.152, 0.587, 19.68], [7.197, 9.354, 23.877], [4.076, 4.062, 19.608], [4.526, 4.328, 14.049], [6.715, 0.997, 19.902], [1.913, 4.091, 21.948], [-0.493, 9.351, 23.953], [3.322, 9.35, 22.418], [3.167, 3.983, 17.938], [0.658, 0.6, 23.528], [5.566, 1.269, 13.116], [-0.806, 7.604, 22.132], [7.408, 4.201, 19.763], [4.758, 9.354, 23.94], [7.198, 5.858, 23.879], [8.224, 9.36, 20.187], [7.168, 7.602, 21.924], [5.834, 0.642, 16.012], [5.143, 6.499, 12.132], [4.436, 0.604, 22.125], [9.369, 2.204, 18.153], [6.792, 9.859, 17.166], [8.988, 7.46, 18.531], [0.933, 8.85, 19.384], [0.212, 0.9, 18.993], [5.37, 7.888, 14.073], [0.225, 5.899, 11.379], [7.36, 1.24, 14.352], [8.512, 3.998, 18.131], [7.941, 0.799, 18.201], [5.374, 3.994, 16.358], [7.989, 7.045, 16.312], [3.67, 4.908, 12.063], [0.777, 5.91, 14.733], [3.595, 0.237, 16.082], [9.751, 0.976, 11.857], [9.642, 4.938, 13.377], [1.842, 5.743, 12.912], [2.959, 6.01, 15.692], [9.574, 7.409, 14.85], [5.511, 9.347, 12.094], [9.554, 0.406, 14.178]]}, "notes_on_the_results": {"known_limit": "Where our DFT code holds a lanthanide's 4f shell in the core, it uses pslibrary's PAW files with an added f projector. That projector was set by agreement with VASP, so a repeat in VASP isn't wholly independent. "}, "run_times": ["melt and quench of 2 cells with the learned potential PET-MAD, 64 runs (164 atoms): 3,714 to 6,602 s each on 4 vCPUs (AMD EPYC).", "r²SCAN relaxation in our DFT code, 128 runs (164 atoms): 125 to 1,239 s each on 16 vCPUs (AMD EPYC, Intel Xeon).", "HSE06 single point in our DFT code, 4 runs (164 atoms): 522 to 854 s each on 16 vCPUs (AMD EPYC, Intel Xeon)."]}